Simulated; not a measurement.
{"series": "Permittivity and gap: rutile TiO₂ with n times 1 In for Ti and 1 Sb for Ti, in the lowest arrangement found, stress-free", "what_changes": "the share", "about": "These values are gathered from the members' own records, and the series may have further members that aren't given here. A pair of members is compared in the methods that have both. The methods disagree on it if two put it in opposite orders, each by more than any stated margin, and it's otherwise too close to tell if one is within that margin. Signs are counted likewise. A percentage is null where the mean size is within the margin. Agreement between methods doesn't show that they're right.", "quantities": [{"quantity": "1000 over the mean static permittivity"}, {"quantity": "the permittivity between fields of ±1 MV/cm along the most polarisable axis", "methods_and_checks": [{"for": ["n = 0"], "about": "DFT in VASP at 0 K, in small ordered cells, from structures that the learned potential PET-MAD proposed. Each functional has its own relaxations. Of the checks against measurements that bear on such cells, r²SCAN+rVV10 passed none and missed 1, as the members' records say."}, {"for": ["n = 1 in 16 formula units, Ti₁₄InSbO₃₂", "n = 1 in 8 formula units, Ti₆InSbO₁₆", "n = 2 in 8 formula units, Ti₄In₂Sb₂O₁₆", "n = 4 in 8 formula units, In₄Sb₄O₁₆"], "about": "DFT in VASP at 0 K, in small ordered cells, from structures that the learned potential PET-MAD proposed. Each functional has its own relaxations. Of the checks against measurements that bear on such cells, r²SCAN+rVV10 passed none and missed 1, as the members' records say. A doped cell is one arrangement in one shape of cell, either of which can decide the sign of a change."}], "members": [{"member": "n = 0", "note": "Its own record lists a doubt."}, {"member": "n = 1 in 16 formula units, Ti₁₄InSbO₃₂", "note": "The field switches it in r²SCAN+rVV10 and PBEsol. Its own record lists a doubt."}, {"member": "n = 1 in 8 formula units, Ti₆InSbO₁₆", "note": "Its own record lists a doubt."}, {"member": "n = 2 in 8 formula units, Ti₄In₂Sb₂O₁₆", "note": "As the cell repeats, its added In and Sb atoms form an endless network of sites under 4.7 Å apart. The field switches it in PBEsol. Its own record lists a doubt."}, {"member": "n = 4 in 8 formula units, In₄Sb₄O₁₆", "note": "As the cell repeats, its added In and Sb atoms form an endless network of sites under 4.7 Å apart. Its own record lists a doubt."}], "agreement": {"margin": 8.2, "all methods": {"on_each_member's_sign": {"agree": 5, "disagree": 0}, "on_each_pair's_order": {"agree": 9, "disagree": 0, "too_close_to_tell": 1}}}}, {"quantity": "the gap, in eV", "methods_and_checks": [{"for": ["n = 0"], "about": "DFT in VASP at 0 K, in small ordered cells, from structures that the learned potential PET-MAD proposed. Each functional has its own relaxations, but for the hybrids and any G₀W₀, which are on the r²SCAN+rVV10 structures. Of the checks against measurements that bear on such cells, HSE06 passed 1 and missed none, as the members' records say."}, {"for": ["n = 1 in 16 formula units, Ti₁₄InSbO₃₂", "n = 1 in 8 formula units, Ti₆InSbO₁₆", "n = 2 in 8 formula units, Ti₄In₂Sb₂O₁₆", "n = 4 in 8 formula units, In₄Sb₄O₁₆"], "about": "DFT in VASP at 0 K, in small ordered cells, from structures that the learned potential PET-MAD proposed. Each functional has its own relaxations, but for the hybrids and any G₀W₀, which are on the r²SCAN+rVV10 structures. Of the checks against measurements that bear on such cells, HSE06 passed 1 and missed none, as the members' records say. A doped cell is one arrangement in one shape of cell, either of which can decide the sign of a change."}], "members": [{"member": "n = 0", "note": "Its own record lists a doubt.", "HSE06": 3.4, "dielectric-dependent hybrid": 3.0, "G₀W₀": 3.56}, {"member": "n = 1 in 16 formula units, Ti₁₄InSbO₃₂", "note": "Its own record lists a doubt.", "HSE06": 3.41, "dielectric-dependent hybrid": 3.11}, {"member": "n = 1 in 8 formula units, Ti₆InSbO₁₆", "note": "Its own record lists a doubt.", "HSE06": 3.55, "dielectric-dependent hybrid": 3.35}, {"member": "n = 2 in 8 formula units, Ti₄In₂Sb₂O₁₆", "note": "As the cell repeats, its added In and Sb atoms form an endless network of sites under 4.7 Å apart. Its own record lists a doubt.", "HSE06": 3.47, "dielectric-dependent hybrid": 3.45}, {"member": "n = 4 in 8 formula units, In₄Sb₄O₁₆", "note": "As the cell repeats, its added In and Sb atoms form an endless network of sites under 4.7 Å apart. Its own record lists a doubt.", "HSE06": 2.61, "dielectric-dependent hybrid": 2.94}], "agreement": {"margin": 0.02, "all methods": {"on_each_member's_sign": {"agree": 5, "disagree": 0}, "on_each_pair's_order": {"agree": 6, "disagree": 4}}}}]}